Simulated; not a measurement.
{"formula": "Na3Tm2InSe6", "space_group": "C2/m", "property": "point defect", "of": {"defect": "Eu on Na's site", "site": ["Na", "4g", 0, 0.3342, 0]}, "method": {"name": "r²SCAN+rVV10 supercell at one k-point, searched from several starting structures in PBEsol, corrected for its size, and set against HSE06's band edges", "program": "VASP 6.6.1, with our DFT code for the band edges and the permittivity, and pydefect 0.10.1 for the correction", "known_error": "Levels of a 4f shell weren't checked against measurement, but in r²SCAN Eu's lay 1.1 and 2.9 eV nearer the valence band, in two crystals, than an empirical model of spectra puts them; formation energies were 0.5 eV off for Schottky and Frenkel pairs, nearly all in halides, and a like calculation of neutral oxygen vacancies was 0.8 eV off."}, "notes": ["Charges from +4 to 0 were calculated, in a supercell of 48 atoms whose images lie 10.8 Å apart. There, at one mean-value k-point, away from Γ, VASP relaxed 18 defect structures with PBEsol, and then, with r²SCAN+rVV10, the best at each charge that the defect held. A relaxation stops, often at its first step in the second functional, once it is predicted to gain under 4 meV more in the first or 8 meV in the second, and that gain is counted. One that runs out of steps may have up to 50 meV left. The size correction (after Kumagai and Oba) uses a static permittivity of 9.2 to 16.6 by axis. Of two sites it is on the one that is lowest at a charge of +2, by 0.08 eV in PBEsol. Its other charges were started only there, and on another site its levels may differ.", "Where Eu has a partly filled d or f shell, its levels are less sure, since r²SCAN misplaces such a shell. Spin–orbit coupling is left out, though it is strong in the f shell of Eu. No run was made at a negative charge, since the search stops where PBEsol shows no level of the defect's own for more electrons, so such a state isn't ruled out.", "The remaining notes are on the crystal's structure and ground state.", "Tm is calculated as trivalent, with its 4f electrons held in the core, so their moment and levels are left out. Its PAW file is pslibrary's, regenerated with an added f projector that was set by agreement with VASP.", "Tm's empty 4f level may really lie below the conduction band, and narrow the gap.", "The gap in r²SCAN+rVV10 is typically 20 to 30% too narrow, by our tests."], "caution": "Some of these results are doubtful; see the notes after them.", "values": {"host_band_gap_eV": 2.21, "stable_charges": [2, 1, 0], "further_charges_may_be_stable": true, "transition_levels": [{"charges": "+2/+1", "above_valence_band_eV": 0.57, "below_conduction_band_eV": 1.63}, {"charges": "+1/0", "above_valence_band_eV": 2.11, "below_conduction_band_eV": 0.1}], "formation_energy_with_fermi_level_at_valence_band_top_eV": {"+3": -0.73, "+2": -1.68, "+1": -1.11, "0": 1.0}, "formation_energy_with_fermi_level_in_mid_gap_eV": -0.01, "growth_for_these_energies": {"favours_the_defect": "most", "chemical_potentials_from_elements_at_0_K_eV": {"Eu": -3.47, "Na": -1.45}, "in_equilibrium_with": ["the phases into which the crystal would decompose, in its place", "solid NaInSe₂ from the Materials Project", "solid InSe from the Materials Project", "solid NaEu₄Se₅ (structure by analogy)"]}, "unpaired_electrons": {"+2": 6, "+1": 7, "0": 8}, "capture_of_a_carrier": {"charge_before": 2, "captures": "electron", "zero_phonon_line_eV": 1.63, "relaxation_energy_eV": 0.16, "mean_phonon_energy_meV": null, "huang_rhys_factor": null, "classical_barrier_to_nonradiative_capture_eV": null, "emission_peak_if_radiative_eV": 1.47, "emission_width_at_300_K_eV": 0.22}}, "structure": {"cell": {"a": 6.973, "b": 12.076, "c": 7.272, "beta": 108.61}, "sites": [["Na", "2a", 0, 0, 0], ["Na", "4g", 0, 0.3342, 0], ["Tm", "4h", 0, 0.1667, 0.5], ["In", "2d", 0, 0.5, 0.5], ["Se", "4i", 0.247, 0, 0.7281], ["Se", "8j", 0.2409, 0.3353, 0.7289]], "relaxed_in": "r²SCAN+rVV10", "starting_structure": "a calculated one from the Alexandria database"}, "ground_state": {"method": "r²SCAN+rVV10", "program": "our DFT code", "energy_above_hull_meV_per_atom": 19, "magnetic_order_without_4f_moments": "none"}, "notes_on_the_results": {"notes": ["Aligned by the mean electrostatic potential, HSE06's valence-band top lies 0.27 eV below r²SCAN+rVV10's, and its conduction-band bottom 0.18 eV above r²SCAN+rVV10's, whose gap is 1.76 eV with the supercell's settings. The 4f electrons of Tm are held in the core, so any band edge, level or trapping that they would bring is left out. Unless it is said below, a deep level stays put while those edges move, so its depth changes by that edge's shift.", "At a charge of 0 the electron has a wide orbital made of the band's own states, so that electron's energy is counted from the conduction-band bottom, and moves with it from r²SCAN to HSE06.", "At a charge of +2, with six unpaired electrons and 94% of the atoms' spin on one Eu, it has 6 Se at 2.93 to 2.98 Å, where Na had 6 Se at 2.97 to 3.01 Å. At a charge of +1, with seven unpaired electrons and 98% of the atoms' spin on one Eu, it has 6 Se at 3.00 Å, where Na had 6 Se at 2.97 to 3.01 Å. At a charge of 0, with eight unpaired electrons and 90% of the atoms' spin on one Eu, it has 6 Se at 2.96 to 2.99 Å, where Na had 6 Se at 2.97 to 3.01 Å.", "The competing phases have Tm only as trivalent, so a real phase with another valence could raise the defect's least cost. These energies put the crystal 19 meV per atom above its competing phases of other formulas, which is within the functional's error, so it is taken as level with them, which narrows the chemical potentials' range or fixes them.", "At a charge of +2 the defect can capture an electron from the conduction-band bottom, which frees 1.63 eV. The atoms then move, by 1.5 amu^½ Å in mass-weighted distance, and give 0.16 eV to phonons, so the emission peaks at 1.47 eV. Of that relaxation, 0.12 eV is the correction for the cell's size, mostly for the ions' polarisation beyond it. The motion and its forces are only those within the cell. They relax too little within the cell for the phonons' energy to be told from noise, but by a classical estimate the band is 0.22 eV wide at half its height at 300 K. As it came, that energy is 24 meV, for a Huang–Rhys factor of 6.9, which is only for information. The two states' parabolas cross 3.3 eV up, which is the classical barrier to capture without light. Any error in HSE06's gap passes into these energies. This isn't the light of a transition within Eu's own d or f shells, which wasn't calculated. With so little relaxation the barrier can't be told from noise either. In our tests in GaN, this method's emission peaks were 0.15 to 0.9 eV too low.", "With the Fermi level less than 1.11 eV above the valence-band top its energy is below zero, so it would form until it had pushed the Fermi level back.", "At a charge of +3, where it isn't stable, the last carriers may be the band's own, which only so small a cell holds near the defect. Each charge's spin was set by Hund's rule. Only the nearest neighbours are listed, so longer bonds may be left out."]}, "run_times": {"this_property": ["Our DFT code, r²SCAN single point, 2 runs (12 atoms): 21 s (32 k-points) and 47 s (135 k-points) on 4 vCPUs (Intel Xeon).", "Our DFT code, r²SCAN single point with band energies (12 atoms, 32 k-points, bands at 84 k-points): 12 s on 16 vCPUs (AMD EPYC).", "Our DFT code, r²SCAN single point with band energies, 3 runs (12 atoms): from 13 s (32 k-points, bands at 11 k-points) to 25 s (84 k-points, bands at 4 k-points) on 4 vCPUs (Intel Xeon), summing to 57 s.", "Our DFT code, HSE06 single point with band energies (12 atoms, 36 k-points, bands at 2 k-points): 97 s on 16 vCPUs (AMD EPYC).", "Our DFT code, r²SCAN DFPT Γ-point phonons, permittivity and Born charges with their ground state (12 atoms, 60 k-points, 320-point k-mesh for the field's response in a reduced basis): 15 min on 16 vCPUs (Intel Xeon).", "pydefect, finite-size charge corrections, 18 runs: 1 to 3 s each on 4 vCPUs (AMD EPYC), summing to 32 s.", "Its runs, timed or not, include those on the perfect crystal, and any on an element, but not those behind its hull of competing phases."]}}